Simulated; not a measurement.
{"formula": "AgAu4In", "space_group": "Cmmm", "property": "plasma frequency and Fermi velocity", "method": {"name": "r²SCAN", "program": "The DFT code and BoltzTraP2 26.3.1", "known_error": "In our tests on 28 metals, its plasma frequencies missed the measured ones by 13% in the median and were mostly too high, most of all in the magnets Fe and FeSn, at 1.7 and 2.6 times the measured."}, "notes": ["BoltzTraP2 interpolated the bands from 808 irreducible k-points. The sums over the Fermi surface are at 300 K, without spin–orbit coupling. The plasma frequency is Drude's, unscreened. All electrons are taken to have one mean free path λ, which isn't calculated. Correlations that make electrons heavier are left out."], "structure": {"cell": {"a": 4.972, "b": 8.906, "c": 4.941}, "sites": [["Ag", "2a", 0, 0, 0], ["Au", "4i", 0, 0.334, 0], ["Au", "4j", 0, 0.1654, 0.5], ["In", "2c", 0.5, 0, 0.5]], "relaxed_in": "r²SCAN", "starting_structure": "a calculated one from the Alexandria database"}, "values": {"plasma_frequency_eV": 8.11, "rms_fermi_velocity_1e5_m_per_s": 12.7, "resistivity_times_mean_free_path_1e-16_ohm_m2": 9.72, "lowest_plasma_frequency_eV": 7.93, "highest_plasma_frequency_eV": 8.32, "resistivity_times_mean_free_path_along_best_axis_1e-16_ohm_m2": 9.39, "resistivity_times_mean_free_path_along_worst_axis_1e-16_ohm_m2": 10.0}, "ground_state": {"method": "r²SCAN", "program": "dft", "energy_above_hull_meV_per_atom": 29, "magnetic_order": "none"}, "notes_on_the_results": {"notes": ["The plasma frequency is 8.32 eV along c, 8.07 along a and 7.93 along b, with a root mean square of 8.11. On their own k-mesh, these sums have 0.28 states per eV and atom at the Fermi level.", "The resistivity times λ is 9.39 × 10⁻¹⁶ Ω m² along c, 9.75 along a and 10.0 along b, with a harmonic mean of 9.72.", "The remaining notes are on the crystal's structure and ground state.", "Another structure of this formula, one from Alexandria in space group C2/m, lies 14 meV per atom below the crystal."]}, "run_times": {"this_property": ["r²SCAN single point with band energies (6 atoms, 448 k-points, bands at 120 k-points): 26 s on 4 vCPUs (Intel Xeon).", "r²SCAN single point with band energies, 4 runs (6 atoms, 448 k-points): from 7 s to 14 s (both of those: bands at 320 k-points) on 16 vCPUs, summing to 45 s.", "BoltzTraP2, band interpolation and Boltzmann transport, 3 runs (6 atoms, 4 bands): from 7 s (120 irreducible k-points) to 14 s (808 irreducible k-points) on 4 vCPUs (AMD EPYC), summing to 30 s.", "Together these used 16 vCPU-minutes."]}}